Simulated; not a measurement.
{"formula": "Zn2AlO2N", "space_group": "Cmc2_1", "property": "lattice thermal conductivity", "of": {"temperature_K": 300}, "method": {"name": "the phonons' Boltzmann equation with three-phonon, four-phonon and isotope scattering, and wave-like tunnelling between branches, on forces from r²SCAN", "program": "The DFT code, phono3py 4.13 and FourPhonon 1.3, with our own scripts for the force constants", "known_error": "In our test of r²SCAN near 300 K on 44 crystals that are bonded in three dimensions, it lay typically 13% above single crystals' measured values and 50% above polycrystals', and one in ten was off by a factor of 2."}, "notes": ["The crystal is taken as perfectly ordered, and any mixing of its elements on one kind of site, as in a solid solution, would usually lower the conductivity, and greatly if their masses differ widely.", "The conductivity is a mean over directions, for the perfect lattice as it is at 0 K, whether or not that survives to this temperature.", "The force constants were fitted to the forces in 118 randomly displaced supercells, with Born charges found by perturbation theory with r²SCAN.", "The strongest bonds set the cubic forces' share, which says little of a loosely held atom.", "The carriers' medians are weighted by the heat that each mode carries, and that of the free path needn't be the product of the other two. These medians follow whichever modes still carry the heat, so more scattering can raise them.", "Branches are counted from the lowest at each wavevector.", "The phonons' mesh has 810 wavevectors, and a listed mode's share of the heat is that of all its equivalent wavevectors together. The modes nearest Γ also stand for the longer waves that the mesh misses, so their shares, and those of the lowest frequencies, depend on the mesh.", "Tunnelling between branches is in the conductivity, and is left out of the shares of the heat and of the medians.", "The grains' walls are taken to scatter every phonon. The values by axis within one grain have the bulk crystal's tunnelling.", "Wavevectors q are in the reciprocal axes of the conventional cell.", "The remaining notes are on the crystal's structure and ground state.", "The gap of an oxide of Zn, Cd, In or tetravalent Sn in r²SCAN is often half the real one."], "values": {"conductivity_W_per_m_K": 25, "conductivity_by_axis_W_per_m_K": {"a": 24, "b": 27, "c": 26}, "isotopically_pure_conductivity_W_per_m_K": 27, "conductivity_in_100_nm_grains_W_per_m_K": 9.5, "conductivity_by_axis_within_one_100_nm_grain_W_per_m_K": {"a": 8.5, "b": 9.8, "c": 10}, "frequency_below_which_heat_is_carried_in_100_nm_grains_cm-1": {"50%": 94, "90%": 184}, "percent_of_heat_by_the_lowest_three_branches_in_100_nm_grains": 72, "lattice_thermal_diffusivity_mm2_per_s": 9.5, "isochoric_heat_capacity_MJ_per_m3_K": 2.69, "heat_carriers": {"median_free_path_nm": 240, "median_speed_km_per_s": 3.3, "median_lifetime_ps": 56, "percent_of_heat_capacity_that_carries_half_the_heat": 0.53}, "frequency_below_which_heat_is_carried_cm-1": {"50%": 67, "90%": 123}, "percent_of_heat_by_frequency_cm-1": {"0 to 40": 22, "40 to 60": 24, "60 to 80": 19, "80 to 100": 14, "100 to 120": 9, "120 to 140": 4, "140 to 160": 2, "160 to 180": 1, "over 180": 4}, "percent_of_heat_by_branch": {"1": 34, "2": 30, "3": 25, "4": 2, "5": 1, "6": 1, "7 to 36": 7}, "modes_that_carry_the_most_heat": [{"branch": 3, "at": "q = (0, 1/9, 0)", "equivalent_wavevectors": 2, "frequency_cm-1": 49, "speed_km_per_s": 7.2, "lifetime_ps": 120, "percent_of_heat": 3.1}, {"branch": 2, "at": "q = (0, 0, 1/9)", "equivalent_wavevectors": 2, "frequency_cm-1": 24, "speed_km_per_s": 3.3, "lifetime_ps": 460, "percent_of_heat": 2.9}, {"branch": 3, "at": "q = (1/5, 0, 0)", "equivalent_wavevectors": 2, "frequency_cm-1": 51, "speed_km_per_s": 7.0, "lifetime_ps": 100, "percent_of_heat": 2.9}, {"branch": 3, "at": "q = (0, 1/9, 1/9)", "equivalent_wavevectors": 4, "frequency_cm-1": 68, "speed_km_per_s": 6.7, "lifetime_ps": 68, "percent_of_heat": 2.8}, {"branch": 3, "at": "q = (1/5, 1/9, 1/9)", "equivalent_wavevectors": 8, "frequency_cm-1": 83, "speed_km_per_s": 6.5, "lifetime_ps": 38, "percent_of_heat": 2.7}, {"branch": 1, "at": "q = (0, 1/9, 0)", "equivalent_wavevectors": 2, "frequency_cm-1": 23, "speed_km_per_s": 3.3, "lifetime_ps": 440, "percent_of_heat": 2.5}, {"branch": 3, "at": "q = (1/5, 1/9, 0)", "equivalent_wavevectors": 4, "frequency_cm-1": 68, "speed_km_per_s": 6.7, "lifetime_ps": 56, "percent_of_heat": 2.4}, {"branch": 3, "at": "q = (1/5, 0, 1/9)", "equivalent_wavevectors": 4, "frequency_cm-1": 69, "speed_km_per_s": 6.6, "lifetime_ps": 56, "percent_of_heat": 2.3}], "heat_capacity_weighted_anharmonic_linewidth_percent_of_frequency": 1.0, "cubic_forces_at_classical_thermal_displacements_percent_of_harmonic": 17, "four_phonon_percent_of_heat_carrying_phonons_scattering": 7, "tunnelling_percent_of_conductivity": 1}, "structure": {"cell": {"a": 9.463, "b": 5.531, "c": 5.169}, "sites": [["Zn", "8b", 0.1594, 0.1751, 0], ["Al", "4a", 0, 0.3406, 0.4963], ["O", "8b", 0.1551, 0.1761, 0.6045], ["N", "4a", 0, 0.3548, 0.1405]], "relaxed_in": "r²SCAN", "starting_structure": "a calculated one from the Alexandria database"}, "ground_state": {"method": "r²SCAN", "program": "dft", "energy_above_hull_meV_per_atom": 10, "magnetic_order": "none"}, "notes_on_the_results": {"notes": ["The conductivity would be 7% higher without four-phonon scattering, and unchanged in the relaxation-time approximation.", "Our own correction for the longest sound waves, which phono3py's mesh samples poorly, gives 17% of the conductivity.", "By the fitted force constants, the lowest optical mode at Γ is 116 cm⁻¹, moving the atoms mostly along a, with 84% of its kinetic energy on Zn; and the lowest mode of the waves that double the cell, at q = (0, 0, 1/2), is 90 cm⁻¹, moving the atoms mostly along a, with 75% of its kinetic energy on Zn and 11% on O.", "A separate calculation of its harmonic spectrum, by frozen waves, found no imaginary mode at its own wavevectors."]}, "run_times": {"this_property": ["Drawing of randomly displaced supercells: 3 s on 4 vCPUs (AMD EPYC).", "r²SCAN single point, 122 runs: from 7 s (36 atoms, 9 k-points) to 59 s (60 atoms, 16 k-points) on 4 vCPUs, summing to 36 min.", "r²SCAN DFPT permittivity and Born charges with their ground state (12 atoms, 120 k-points, further k-points of its own for the field's response): 18 s on 16 vCPUs (AMD EPYC).", "phono3py and FourPhonon, phonon Boltzmann transport with three-phonon scattering and randomly sampled four-phonon processes, after a fit of force constants to given forces (12 atoms, 810 three-phonon q-points): 4.0 min on 16 vCPUs (AMD EPYC).", "Together these used 3.6 vCPU-hours."]}}